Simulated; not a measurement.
{"formula": "Cs3NaU2Se6", "space_group": "C2/m", "property": "band gap", "method": {"name": "HSE06, without phonons or spin–orbit coupling", "program": "dft", "known_error": "We have no test on such magnets, and in our tests on four magnetic dioxides of actinides HSE06 missed the measured gap by 0.3 eV on average."}, "notes": ["HSE06 with spin–orbit coupling isn't set up here for magnets.", "Spin–orbit coupling, which is left out, splits a partly filled f shell, and may change this gap markedly.", "Coordinates of k are in the reciprocal axes of the conventional cell.", "The remaining notes are on the crystal's structure and ground state.", "A partly filled 5f shell has several states in r²SCAN, and a calculation can end in one that is up to 0.1 eV per atom above the lowest, with another gap and another ranking of the magnetic orders.", "The ground state's moments on uranium are the spins alone, without the orbital moments that spin–orbit coupling brings. The real moments on uranium, and their order, may be quite different, or they may vanish.", "r²SCAN puts the filled 5f levels of uranium too high and the empty ones too low, which can close a gap, and then makes its magnetic order unreliable.", "The ground state's two gaps alone don't show whether spin–orbit coupling has inverted the bands.", "r²SCAN+rVV10 can give a metal moments that are too large, or that the real one lacks, and can choose the wrong order."], "caution": "Some of these results are doubtful; see the notes after them.", "values": {"band_gap_eV": 2.34, "gap_type": "direct", "valence_top_at": "zone-boundary point k = (0, 1, 0)", "conduction_bottom_at": "zone-boundary point k = (0, 1, 0)", "least_direct_gap_eV": 2.34, "band_gap_with_spin_orbit_eV": null}, "structure": {"cell": {"a": 7.426, "b": 12.859, "c": 8.635, "beta": 106.41}, "sites": [["Cs", "2a", 0, 0, 0], ["Cs", "4g", 0, 0.3447, 0], ["Na", "2d", 0, 0.5, 0.5], ["U", "4h", 0, 0.1674, 0.5], ["Se", "4i", 0.2054, 0, 0.6837], ["Se", "8j", 0.2427, 0.3204, 0.6905]], "relaxed_in": "r²SCAN+rVV10", "starting_structure": "a calculated one from the Alexandria database"}, "ground_state": {"method": "r²SCAN+rVV10", "program": "dft", "energy_above_hull_meV_per_atom": 0, "band_gap_eV": 0.0, "band_gap_with_spin_orbit_eV": 0.11, "magnetic_order": "ferromagnetic", "kind_of_order_is_decided_in_this_method": false}, "notes_on_the_results": {"notes": ["Both edges belong to the majority spin.", "HSE06's state is the lower of two that were found with the d or f orbitals filled differently, by 53 meV per atom.", "The structure was relaxed as a metal's, since r²SCAN+rVV10 leaves it no gap.", "The remaining notes are on the crystal's structure and ground state.", "The magnetic order is undecided, since the states that were compared may fill their orbitals differently.", "The ground state's bands, in r²SCAN+rVV10, touch or overlap only slightly, and that functional can close a real gap."]}, "run_times": {"this_property": ["HSE06 single point with band energies, 2 runs (12 atoms, 45 k-points, bands at 11 k-points, spin-polarised): 11 to 52 min each on 32 vCPUs (Intel Xeon).", "PBEsol+U single point, 2 runs (12 atoms, 8 k-points, spin-polarised): 14 s to 2.7 min each on 4 vCPUs (Intel Xeon).", "PBEsol+U search for the lowest filling of the orbitals (12 atoms, 8 k-points, spin-polarised, light settings): 5.0 min on 4 vCPUs (Intel Xeon).", "Together these used 34 vCPU-hours."]}}